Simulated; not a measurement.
{"formula": "RbEu2F7", "space_group": "Cmmm", "property": "electric field gradients and quadrupole couplings", "method": {"name": "r²SCAN", "program": "dft", "known_error": "In our tests on 74 crystals, none a known magnet or with a U, 83 quadrupole couplings lay typically 10% from the measured ones, but small ones can be far off, and in four salts with nearly degenerate d orbitals Fe's Mössbauer splittings were mostly 1.6 to 3 times too large."}, "notes": ["The gradients are for atoms at rest. Vzz is the tensor's principal value of largest size. A coupling is the size of eQVzz/h, for the isotope's tabulated quadrupole moment Q (Stone, IAEA, INDC(NDS)-0833, 2021). A site's number counts its element's sites in the structure's order.", "Spin–orbit coupling is left out, which can move the gradients at and beside Eu. In our tests it moved some heavy elements' by next to nothing, and Bi's in Bi₂Se₃ by over half.", "The remaining notes are on the crystal's structure and ground state.", "r²SCAN puts Eu's filled 4f levels too high, which narrows the gap of a compound of divalent Eu or closes it, and its volume can be 5% too small. It also binds trivalent Eu too weakly, by about 0.6 eV for each Eu atom beyond its usual error, in our test against measurement.", "Beside the open 4f shell of trivalent Ce, Eu or Yb, the gap in r²SCAN usually opens at the 4f levels, and was 4 to 8 times too narrow in our tests on five oxides.", "r²SCAN can choose the wrong magnetic order, or give one to a crystal that really has none."], "caution": "Some of these results are doubtful; see the notes after them.", "structure": {"cell": {"a": 7.144, "b": 11.596, "c": 4.458}, "sites": [["Rb", "2a", 0, 0, 0], ["Eu", "4j", 0, 0.3075, 0.5], ["F", "2c", 0.5, 0, 0.5], ["F", "4i", 0, 0.2853, 0], ["F", "8q", 0.1896, 0.1444, 0.5]], "relaxed_in": "r²SCAN", "starting_structure": "a calculated one, made by putting other elements into a structure from the Materials Project or the Crystallography Open Database and relaxing it with the learned potential PET-OMat"}, "values": {"sites": {"Rb": {"Vzz_1e21_V_per_m2": -3.89, "asymmetry": 0.88, "Vzz_axis": "along c", "isotope": "87Rb", "quadrupole_coupling_size_MHz": 12.6, "highest_NQR_line_MHz": 7.04}, "Eu": {"Vzz_1e21_V_per_m2": null}, "F1": {"Vzz_1e21_V_per_m2": -4.1, "asymmetry": 0.87}, "F2": {"Vzz_1e21_V_per_m2": 2.2, "asymmetry": 0.49}, "F3": {"Vzz_1e21_V_per_m2": 1.53, "asymmetry": 0.36}}}, "ground_state": {"method": "r²SCAN", "program": "dft", "energy_above_hull_meV_per_atom": 58, "magnetic_order": "ferrimagnetic", "kind_of_order_is_decided_in_this_method": false}, "notes_on_the_results": {"notes": ["In 10²¹ V/m², Vzz comes out as −3.62 (asymmetry 0.44) at Eu. That isn't given as a value, since the f shell isn't half full, and this calculation can't be relied on for which of its orbitals are filled.", "The gradients are those of the magnetic state, whose order, uneven filling of the orbitals or slight distortion can give a site a gradient or an asymmetry that the structure's symmetry forbids. Where it makes a site's atoms differ, the largest is given. Vzz runs from −3.62 to −2.14 at Eu and from +1.30 to +1.53 at F3. An NQR line leaves out the hyperfine field of that order, which would split it.", "Where the asymmetry is near 1, Vzz's sign and axis say little.", "The remaining notes are on the crystal's structure and ground state.", "Its Eu has a moment of about 6 μB, which marks it as trivalent, or nearly so. The real trivalent ion has no moment in its ground state, since its orbital moment, which is left out here, cancels its spin. r²SCAN also puts its one empty majority-spin 4f level at or just above the Fermi level, which closes any real gap or makes it far too narrow.", "The magnetic order is undecided, since the states that were compared may fill their orbitals differently. Its opposed Eu moments are equal, as in an antiferromagnet, and it counts as ferrimagnetic only because the cell that was calculated lacks the symmetry that relates their sites in the structure that is given.", "In its magnetic order, a distortion shifts atoms by up to 0.04 Å, which is averaged out in the structure that is given."]}, "run_times": {"this_property": ["r²SCAN single point with electric field gradients (20 atoms, 126 k-points, spin-polarised): 3.3 min on 16 vCPUs (Intel Xeon)."]}}